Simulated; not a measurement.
{"formula": "Mg4P6ON12", "space_group": "I-43m", "property": "relaxed structure and formation energy", "method": {"name": "r²SCAN", "program": "dft", "known_error": "On compounds other than oxides and halides in our tests, it missed measured formation enthalpies by 0.06 eV per atom and volumes by 1.6% on average. Its competing phases and elements may have used any of our builds. Put on one zero, their energies agreed within 0.13 meV per atom in nine of ten, but about one magnetic run in fifty ended in another state."}, "notes": ["A learned potential took the relaxation's first steps, and DFT finished it. No distortion of lower symmetry was looked for, except any that an order of spins or orbitals brings, so the crystal may be unstable against one.", "The hull is built from a list of measured and predicted phases of these elements, in the same method. Most of those were relaxed by a learned potential and then loosely by DFT, which in a few left the potential's cell as it was.", "The formation energy is relative to hcp Mg, black P (measured enthalpies usually start from red P or else from white P, which lies higher), O₂ molecules and N₂ molecules.", "Our list of phases has no other structure of this formula, so none was compared.", "The gap in r²SCAN is typically 20 to 30% too narrow, by our tests."], "values": {"formation_energy_eV_per_atom": -1.081, "energy_above_hull_meV_per_atom": 0, "cohesive_energy_eV_per_atom": 4.88, "band_gap_eV": 4.39, "gap_is_direct": false, "least_direct_gap_eV": 4.64, "density_g_per_cm3": 2.93, "volume_Å3_per_atom": 11.52, "magnetic_order": "none", "dimensions_of_bonding": 3, "is_polar": false, "nearest_neighbours_Å": {"P–N": 1.63, "Mg–N": 2.08, "Mg–O": 2.08}, "neighbours": {"Mg": "3 N at 2.08 Å and 1 O at 2.08 Å [MgN₃O, with angles of 94 and 122°]", "P": "4 N at 1.63 Å", "O": "4 Mg at 2.08 Å", "N": "2 P at 1.63 Å (123° apart) and 1 Mg at 2.08 Å"}, "shortest_distances_of_other_pairs_Å": {"Mg–Mg": 3.4}, "lowest_mixture_of_other_formulas": [{"formula": "MgP2N4", "space_group": "I-4", "share_of_atoms": 0.913, "formation_energy_eV_per_atom": -0.851, "structure_is_from": "our own calculations"}, {"formula": "MgO", "space_group": "Fm-3m", "share_of_atoms": 0.087, "formation_energy_eV_per_atom": -2.973, "structure_is_from": "the Materials Project"}], "energy_above_that_mixture_meV_per_atom": -45}, "structure": {"cell": {"a": 8.091}, "sites": [["Mg", "8c", 0.1487, 0.1487, 0.1487], ["P", "12d", 0.25, 0.5, 0], ["O", "2a", 0, 0, 0], ["N", "24g", 0.139, 0.139, 0.4056]], "relaxed_in": "r²SCAN", "before_relaxation": {"source": "a guess, made by putting other elements into another crystal's structure, and relaxing or resizing it with learned potentials", "space_group": "I-43m", "cell": {"a": 8.103}, "sites": [["Mg", "8c", 0.149, 0.149, 0.149], ["P", "12d", 0.25, 0.5, 0], ["O", "2a", 0, 0, 0], ["N", "24g", 0.1387, 0.1387, 0.406]]}}, "notes_on_the_results": {"notes": ["Through its 1 O and 3 N, Mg shares corners with 3 Mg (Mg–O–Mg 109°) and 6 P. Through its 4 N, P shares corners with 4 Mg and 4 P (P–N–P 123°).", "The relaxed crystal is itself among the listed phases, one built by analogy with a form of Zn₄P₆ON₁₂.", "No moments survive from a start with parallel spins.", "The band gap is indirect, from N to Γ. The least direct gap lies at Γ."]}, "run_times": {"relaxation_and_ground_state": ["The learned potential PET-MAD, first guess at the structure, which DFT may not use (23 atoms): 10 s on 4 vCPUs (AMD EPYC).", "r²SCAN single point, 2 runs (23 atoms): 12 s (32 k-points, spin-polarised) and 22 s (6×6×6 k-mesh) on 4 vCPUs (AMD EPYC).", "r²SCAN relaxation (23 atoms, 32 k-points, 5 steps): 19 s on 4 vCPUs (AMD EPYC).", "r²SCAN single point with band energies, 2 runs (23 atoms, 32 k-points): 15 s (bands at 9 k-points) and 18 s (bands at 19 k-points) on 4 vCPUs (AMD EPYC).", "Together these used 6.4 vCPU-minutes."]}}